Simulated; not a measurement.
{"fragment": "Ti(N(CH3)2)3Cp", "formula": "TiC11H23N3", "abbreviations": {"Cp": "cyclopentadienyl, C5H5"}, "face": "C49-TiSi₂(021)", "about": "Part of a network of reactions for the thermal atomic layer deposition of TiSi2 on itself. The slab was cut from the crystal at rev-vdW-DF2's lattice (a = 3.537, b = 13.585, c = 3.572 Å), and is 8.6 Å thick, with its lowest 56% of atoms held and Si outermost. In rev-vdW-DF2 it had the lowest surface energy, by only 0.1%, of 34 endings of 9 low-index faces that aren't polar, each in its smallest cell, at chemical potentials midway between those of the film's equilibria with its two neighbouring solids. In rev-vdW-DF2's tests of this slab with Cl, CO and an adatom, a finer k-mesh than the energies' moved an energy of adsorption by up to 0.010 eV (0.7%), a wider cell (where the site was the same) by 0.01 eV (0.8%), and more held layers by 0.04 eV (3.3%), where the percentages are of those energies' mean size. By rev-vdW-DF2's static energies this ending would take up more Si even at the film's Si-poor limit, so a lone fragment here binds to a face that would probably be partly covered. The solid TiSi2 of a cycle's reactions is the usual form, against which this one's static energy is -0.015 eV an atom in rev-vdW-DF2. The film is taken to be this form of the crystal, though it may grow in another, or be amorphous.", "method": "Plane-wave PAW DFT. rev-vdW-DF2 made the structures and vibrations, from starts that learned potentials proposed, and r²SCAN+rVV10, optB88-vdW and RPBE are single points on those structures. optB88-vdW is close kin to rev-vdW-DF2, so their agreement shows little, and RPBE has no dispersion, so it binds large fragments too weakly. A star marks what is adsorbed. Each fragment is alone in its cell on a clean face, where a film that grows is crowded and rough. Energies are electronic, with no zero-point energy unless they say so. The slab is Ti42Si84, with its lowest 70 atoms held, in a cell of 1.90 nm² by 30 Å, with a dipole correction. Its k-mesh is 2×2 shifted for structures and 2×2 shifted for energies, which are extrapolated from a Gaussian smearing of 0.2 eV. Each energy had a search for lower electronic states. rev-vdW-DF2's also tested for a magnet, and the other methods have spin only where it found one. Free molecules and solids were relaxed in rev-vdW-DF2 too, in cells and meshes of their own, and each method has one cutoff for them and the slab. Atoms count as bonded within 1.22 times the sum of their covalent radii plus 0.1 Å, and hollows of different stacking aren't told apart. Wavenumbers are with the slab held still, so by the reduced mass the stretch of a bond to one of its atoms is too low, by up to about half where that atom is much the lighter.", "search": "The learned potential PET-MAD relaxed 112 starts, which were made by bringing the free molecule down onto the face, so a form that lies behind a barrier isn't among them. It then tried 96 changes to the lowest. Another learned potential relaxed 144 more starts. DFT relaxed 4 of the proposed structures. Its metal stayed off the slab. ", "known_errors": ["Against 9 binding energies of H, O and small molecules on Ru, Rh and Ir, derived from measurements, the mean absolute error was 0.33 eV (29% of the mean size) in rev-vdW-DF2, 0.49 (43%) in r²SCAN+rVV10, 0.33 (29%) in optB88-vdW and 0.29 (25%) in RPBE. In rev-vdW-DF2, all of them were too strong. RPBE's error is mostly that of NH₃ and two alkanes, which it binds too weakly or not at all. In rev-vdW-DF2, 7 differences between them of over 0.2 eV (0.61 on average) were 25% off, and 100% had the right sign. So rev-vdW-DF2 missed our pass mark (0.2 eV and 25%, with differences under 50% off and 85% right in sign). Trends between faces are barely tested. No measured case had a halogen, a precursor or a large ligand, or was on Mo or a compound.", "In all 26 whole reactions that were checked against tabulated enthalpies (of metal halides, carbonyls and RuO₄), all four methods put the way from the gaseous precursor to the film too far uphill, by a mean 1.6 to 1.9 eV a molecule (47% to 57% of the mean size). Their spread doesn't show this error, and how it's shared among the steps is unknown.", "A random 75 early fragments were searched again, about three times as hard and from another seed. In rev-vdW-DF2 that found a state over 0.1 eV lower (3% of a mean formation energy) in 6 of them, by at most 0.8 eV. The larger ones among them had had about 50 to 65 starts on PET-MAD, where later ones have 112."], "adsorption_energy_eV": {"reaction": "Ti(N(CH3)2)3Cp(g) → Ti(N(CH3)2)3(Cp)*", "rev-vdW-DF2": -1.23, "r²SCAN+rVV10": -1.4, "optB88-vdW": -1.35, "RPBE": 0.46, "range": "1.86 eV, 168% of their mean size (0.17 eV without RPBE)", "signs": "differ, but only by RPBE's"}, "formation_energy_eV": {"reaction": "Ti(solid) + 11 CH4(g) + 3 NH3(g) → Ti(N(CH3)2)3(Cp)* + 15 H2(g)", "rev-vdW-DF2": 8.14, "r²SCAN+rVV10": 9.27, "optB88-vdW": 7.7, "RPBE": 12.29, "range": "4.59 eV, 49% of their mean size (1.57 eV without RPBE)", "signs": "agree"}, "desorption": {"about": "Whole, by detailed balance with an ideal gas, assuming that every collision sticks with no barrier, on 15 sites a nm². It may react sooner. The adsorbate's atoms vibrate harmonically on a rigid slab, with imaginary modes and those under 50 cm⁻¹ raised to that, which understates the entropy of what is loosely bound.", "°C": [200, 300, 400], "rev-vdW-DF2_zero_point_change_on_adsorbing_eV": 0.1, "free_energy_of_adsorption_at_10_Pa_eV": {"rev-vdW-DF2": [0.47, 0.8, 1.14], "r²SCAN+rVV10": [0.3, 0.63, 0.96], "optB88-vdW": [0.35, 0.68, 1.02]}, "log10_rate_constant_per_s": {"rev-vdW-DF2": [8.7, 10.7, 12.1], "r²SCAN+rVV10": [6.9, 9.2, 10.9], "optB88-vdW": [7.4, 9.7, 11.2], "range": [1.8, 1.5, 1.2]}, "unbound_at_this_structure_or_too_weakly_bound_for_a_rate_in": ["RPBE"]}, "in_rev-vdW-DF2": {"bonded": "N to 1 Si", "bonds_to_the_slab_Å": {"N6–Si(s)": [2.01]}, "own_bonds_Å": {"Ti1–N6": 2.23, "C2–N6": 1.49, "N6–C7": 1.49, "Ti1–N15": 1.91, "C11–N15": 1.45, "N15–C16": 1.47, "Ti1–N24": 1.94, "C20–N24": 1.46, "N24–C25": 1.45, "Ti1–C29": 2.35, "Ti1–C31": 2.39, "C29–C31": 1.42, "Ti1–C33": 2.4, "C31–C33": 1.41, "Ti1–C35": 2.38, "C33–C35": 1.42, "Ti1–C37": 2.36, "C29–C37": 1.42, "C35–C37": 1.42}, "bader_charge_e": -0.06, "bader_charges_e": {"Ti1": 1.87, "C2": 0.27, "N6": -1.28, "C7": 0.25, "C11": 0.33, "N15": -1.08, "C16": 0.3, "C20": 0.34, "N24": -1.09, "C25": 0.34, "C29": -0.13, "C31": -0.14, "C33": -0.14, "C35": -0.15, "C37": -0.12}, "work_function_eV": {"clean": 4.95, "with_it": 3.6}, "largest_move_of_a_slab_atom_Å": 0.24, "wavenumbers_cm-1": "33 36 47 56 69 80 95 103 123 131 143 168 175 176 195 209 215 226 235 244 252 264 273 287 301 305 318 344 364 383 389 418 425 465 550 568 592 601 792 809 815 832 834 858 895 898 921 939 986 1009 1017 1024 1034 1043 1053 1057 1058 1060 1077 1093 1108 1116 1117 1120 1131 1179 1222 1228 1249 1363 1369 1370 1376 1385 1396 1403 1406 1411 1418 1422 1422 1425 1430 1432 1434 1437 1439 1446 1448 1453 1458 2854 2858 2861 2872 2872 2889 2896 2906 2906 2921 2945 2964 3017 3025 3030 3033 3056 3059 3100 3106 3126 3137 3149", "poses_and_their_eV_above_it_on_the_structures_mesh": [["N to 1 Si", 0.0], ["C to 1 Si", 0.56]], "structure_Å": "Ti1 0.00 0.00 3.70; C2 -2.65 -0.91 2.51; H3 -2.83 -1.26 3.53; H4 -2.97 0.13 2.41; H5 -3.27 -1.53 1.84; N6 -1.21 -1.06 2.16; C7 -0.88 -2.50 2.38; H8 -0.94 -2.74 3.45; H9 0.12 -2.73 2.00; H10 -1.60 -3.15 1.84; C11 3.05 0.30 3.01; H12 2.86 1.34 2.75; H13 3.77 0.26 3.86; H14 3.54 -0.17 2.14; N15 1.83 -0.41 3.36; C16 2.16 -1.83 3.55; H17 2.97 -1.94 4.29; H18 2.51 -2.28 2.60; H19 1.29 -2.41 3.91; C20 0.64 -1.30 6.34; H21 0.59 -0.62 7.22; H22 1.65 -1.24 5.93; H23 0.49 -2.33 6.72; N24 -0.37 -0.95 5.36; C25 -1.67 -0.91 6.01; H26 -1.66 -0.24 6.90; H27 -2.46 -0.55 5.33; H28 -1.96 -1.92 6.36; C29 0.81 2.15 4.22; H30 1.83 2.25 4.59; C31 0.40 2.20 2.86; H32 1.04 2.33 1.99; C33 -0.99 2.00 2.83; H34 -1.61 2.00 1.93; C35 -1.45 1.83 4.16; H36 -2.48 1.65 4.46; C37 -0.34 1.93 5.03; H38 -0.35 1.84 6.11; Si(s) -0.93 -0.57 0.23"}, "run_times": ["a search for a fragment's poses with the learned potential PET-MAD (164 atoms): 1,575 s on 16 vCPUs (AMD EPYC).", "relaxations with a learned potential, and not DFT (164 atoms): 41 s on one shared H100.", "rev-vdW-DF2 relaxation of a slab, 5 runs (126 to 164 atoms): 64 to 788 s each on 16 vCPUs (AMD EPYC, Intel Xeon).", "rev-vdW-DF2 single point on a slab, with a search for lower electronic states, 3 runs (126 to 164 atoms): 69 to 683 s each on 16 vCPUs (AMD EPYC, Intel Xeon).", "r²SCAN+rVV10 single point on a slab, with a search for lower electronic states, 2 runs (126 to 164 atoms): 154 to 643 s each on 16 vCPUs (AMD EPYC, Intel Xeon).", "optB88-vdW single point on a slab, with a search for lower electronic states, 2 runs (126 to 164 atoms): 61 to 107 s each on 16 vCPUs (AMD EPYC).", "RPBE single point on a slab, with a search for lower electronic states, 2 runs (126 to 164 atoms): 65 to 149 s each on 16 vCPUs (Intel Xeon).", "rev-vdW-DF2 force constants of an adsorbate by finite differences in the DFT code, 7 runs (164 atoms): 986 to 3,352 s each on 16 vCPUs (AMD EPYC, Intel Xeon)."]}